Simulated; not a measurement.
{"formula": "Ga4SnO7", "space_group": "Pmn2_1", "property": "second-order optical susceptibility", "method": {"name": "r²SCAN perturbation theory to third order, for the electrons at low frequency with the ions held", "program": "The DFT code, with our own scripts for the figures over directions", "known_error": "In our tests on 17 crystals with gaps over 1.5 eV in r²SCAN, a main entry was typically 15% from the one measured with infrared light and at worst 3 times it, in NaNO₂, and small entries were far rougher."}, "notes": ["The response has local fields but no excitons, and keeps r²SCAN's own gap, which is about 3.2 eV on its k-mesh, though a mesh can miss the band edges.", "d is half of χ⁽²⁾, in Voigt's notation with x, y and z along a, b and c. Symmetry, and Kleinman's at low frequency, gives the entries that aren't listed, and all change sign in the inverted crystal.", "A powder's d is Kurtz and Perry's root mean square over orientations, which ignores phase matching. The largest d is a size, without its sign.", "Miller's ratio is the powder's d over the cube of the mean linear susceptibility.", "Where a cation has a lone pair, as Pb, Bi and Sn can, r²SCAN can greatly overstate the polar distortion, as it did in PbTiO₃ and Sn₂P₂S₆.", "The values leave out spin–orbit coupling.", "The remaining notes are on the crystal's structure and ground state.", "The gap in r²SCAN is typically 20 to 30% too narrow, by our tests."], "structure": {"cell": {"a": 12.953, "b": 5.329, "c": 5.065}, "sites": [["Ga", "4b", 0.1195, 0.1704, 0], ["Ga", "4b", 0.2441, 0.681, 0.0185], ["Sn", "2a", 0, 0.6689, 0.3467], ["O", "2a", 0, 0.329, 0.1061], ["O", "4b", 0.1188, 0.8344, 0.0965], ["O", "4b", 0.1425, 0.1784, 0.651], ["O", "4b", 0.2253, 0.3591, 0.1608]], "relaxed_in": "r²SCAN", "starting_structure": "a calculated one from the Alexandria database"}, "values": {"powder_d_pm_per_V": 1.28, "largest_d_with_pump_and_harmonic_polarised_alike_pm_per_V": 1.9, "light_polarised_for_that_d": "along c", "d_pm_per_V": {"d33": -1.9, "d31": 1.45, "d32": 1.11}, "refractive_indices_for_light_polarised": {"along a": 1.903, "along b": 1.89, "along c": 1.852}, "miller_ratio_pm_per_V": 0.078}, "ground_state": {"method": "r²SCAN", "program": "dft", "energy_above_hull_meV_per_atom": 95, "magnetic_order": "none"}, "run_times": {"this_property": ["r²SCAN DFPT Raman tensors and χ⁽²⁾ with their ground state (24 atoms, 18 k-points, 50-point k-mesh for the density and further k-points of its own for the field's response): 1.8 min on 16 vCPUs (AMD EPYC)."]}}